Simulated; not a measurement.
{"formula": "AuCr2Se4", "space_group": "Fd-3m", "property": "phonon spectrum", "method": {"name": "harmonic phonons by finite displacements in r²SCAN", "program": "The DFT code for the forces and phonopy 4.13 for the interpolation, with our own scripts for the force constants and sums", "known_error": "In our tests on crystals that r²SCAN makes magnetic metals, the highest optical frequency at Γ, without any longitudinal shift, was typically 4% from the measured one and at worst 19% (12 crystals), but it gave a stable ferromagnet (hcp Co) a large imaginary mode in two programs."}, "notes": ["The force constants are from frozen waves at 3 distinct wavevectors, on a superlattice that is at least 15 Å across.", "The electrons are smeared by 0.15 eV, which weakens any anomaly that comes from the Fermi surface.", "The sums over the modes are given whether or not the crystal survives to each temperature, and leave out anharmonicity, thermal expansion, the electrons' part and the spins' part.", "The k-points can move a metal's low modes far: in our tests a denser mesh raised one by half in one metal, and made a large imaginary one real in another.", "An instability that the Fermi surface causes between the calculated wavevectors could be missed, as could a weak one to a uniform strain.", "The Debye temperature is that of a Debye spectrum with the same mean frequency, and can lie far from the usual one, which rests on the sound waves.", "The dispersion's lines are in the reciprocal axes of the conventional cell, and run from Γ up to the wave that doubles the primitive cell. A point with * is interpolated, which is least sure for the lowest branches, and can make a real mode imaginary.", "The values leave out spin–orbit coupling.", "The remaining notes are on the crystal's structure and ground state.", "Without a U, r²SCAN can turn an insulating sulfide or selenide with moments into a metal, as r²SCAN did GaV₄S₈ in our tests, though most such metals had no gap in HSE06 either.", "r²SCAN can give a metal moments that are too large, or that the real one lacks, and can choose the wrong order."], "structure": {"origin_choice": 2, "cell": {"a": 10.631}, "sites": [["Au", "8a", 0.125, 0.125, 0.125], ["Cr", "16d", 0.5, 0.5, 0.5], ["Se", "32e", 0.2627, 0.2627, 0.2627]], "relaxed_in": "r²SCAN", "starting_structure": "a calculated one from the Open Quantum Materials Database"}, "values": {"has_imaginary_modes": false, "highest_frequency_cm-1": 269, "optical_frequencies_at_gamma_cm-1": [61, 61, 61, 62, 62, 62, 92, 92, 92, 134, 134, 142, 142, 142, 144, 144, 160, 160, 160, 162, 162, 162, 199, 199, 199, 201, 212, 212, 228, 228, 228, 229, 244, 244, 244, 265, 265, 265, 269], "frequencies_at_zone_boundary_cm-1": {"L": [35, 35, 49, 49, 62, 63, 65, 65, 84, 105, 105, 112, 114, 117, 117, 136, 136, 147, 147, 148, 156, 156, 166, 174, 174, 189, 189, 199, 210, 210, 221, 221, 222, 236, 236, 239, 239, 254, 254, 259, 263, 266], "X": [42, 42, 54, 54, 63, 63, 71, 71, 103, 103, 106, 106, 110, 110, 112, 112, 145, 145, 148, 148, 160, 160, 179, 179, 180, 180, 180, 180, 211, 211, 222, 222, 235, 235, 244, 244, 248, 248, 253, 253, 259, 259]}, "dispersion_cm-1": {"(ζ, 0, 0)": {"ζ = 0": [0, 0, 0, 61, 61, 61, 62, 62, 62, 92, 92, 92, 134, 134, 142, 142, 142, 144, 144, 159, 159, 159, 162, 162, 162, 199, 199, 199, 201, 212, 212, 228, 228, 228, 229, 244, 244, 244, 265, 265, 265, 269], "ζ = 1/2*": [29, 29, 53, 58, 58, 61, 66, 66, 69, 95, 95, 96, 121, 127, 132, 132, 145, 145, 147, 151, 160, 160, 166, 169, 169, 192, 192, 193, 207, 216, 217, 223, 226, 230, 230, 245, 245, 250, 261, 261, 261, 266], "ζ = 1": [42, 42, 54, 54, 63, 63, 71, 71, 103, 103, 106, 106, 110, 110, 112, 112, 145, 145, 148, 148, 160, 160, 179, 179, 180, 180, 180, 180, 211, 211, 222, 222, 235, 235, 244, 244, 248, 248, 253, 253, 259, 259]}, "(ζ, ζ, 0)": {"ζ = 0": [0, 0, 0, 61, 61, 61, 62, 62, 62, 92, 92, 92, 134, 134, 142, 142, 142, 144, 144, 159, 159, 159, 162, 162, 162, 199, 199, 199, 201, 212, 212, 228, 228, 228, 229, 244, 244, 244, 265, 265, 265, 269], "ζ = 1/2*": [34, 41, 50, 54, 59, 62, 66, 72, 85, 90, 96, 109, 111, 125, 129, 132, 140, 144, 147, 149, 154, 157, 171, 171, 174, 189, 191, 194, 208, 212, 221, 223, 223, 233, 236, 239, 245, 254, 255, 258, 262, 264], "ζ = 1": [42, 42, 54, 54, 63, 63, 71, 71, 103, 103, 106, 106, 110, 110, 112, 112, 145, 145, 148, 148, 160, 160, 179, 179, 180, 180, 180, 180, 211, 211, 222, 222, 235, 235, 244, 244, 248, 248, 253, 253, 259, 259]}, "(ζ, ζ, ζ)": {"ζ = 0": [0, 0, 0, 61, 61, 61, 62, 62, 62, 92, 92, 92, 134, 134, 142, 142, 142, 144, 144, 159, 159, 159, 162, 162, 162, 199, 199, 199, 201, 212, 212, 228, 228, 228, 229, 244, 244, 244, 265, 265, 265, 269], "ζ = 1/4*": [21, 21, 49, 57, 57, 63, 64, 64, 72, 88, 97, 97, 125, 125, 139, 139, 145, 145, 145, 148, 158, 158, 164, 168, 168, 195, 195, 197, 206, 217, 217, 219, 225, 230, 230, 242, 242, 252, 260, 260, 266, 267], "ζ = 1/2": [35, 35, 49, 49, 62, 63, 65, 65, 84, 105, 105, 112, 114, 117, 117, 136, 136, 147, 147, 148, 156, 156, 166, 174, 174, 189, 189, 199, 210, 210, 221, 221, 222, 236, 236, 239, 239, 254, 254, 259, 263, 266]}}, "density_of_states": {"bin_width_cm-1": 20, "percent_of_modes": [0, 3, 8, 9, 6, 7, 7, 13, 7, 7, 6, 11, 12, 4]}, "mean_frequency_cm-1": 158, "mean_frequency_by_element_cm-1": {"Au": 69, "Cr": 206, "Se": 156}, "debye_temperature_of_the_mean_frequency_K": 303, "widest_gap_cm-1": 0, "zero_point_energy_meV_per_atom": 29.3, "vibrational_free_energy_meV_per_atom": {"50 K": 29, "100 K": 24, "200 K": 3, "298 K": -29, "600 K": -170, "1000 K": -417}, "vibrational_entropy_J_per_K_mol_atoms": {"50 K": 4.7, "100 K": 13.1, "200 K": 26.6, "298 K": 35.8, "600 K": 52.7, "1000 K": 65.3}, "isochoric_heat_capacity_J_per_K_mol_atoms": {"50 K": 8.0, "100 K": 16.3, "200 K": 22.1, "298 K": 23.6, "600 K": 24.6, "1000 K": 24.8}, "isochoric_specific_heat_at_298_K_J_per_g_K": 0.268, "mean_on_site_force_constant_N_per_m": {"Au": 73, "Cr": 143, "Se": 127}, "rms_displacement_along_one_axis_at_298_K_Å": {"Au": 0.115, "Cr": 0.095, "Se": 0.095}, "rms_displacement_along_one_axis_at_0_K_Å": {"Au": 0.039, "Cr": 0.044, "Se": 0.041}}, "ground_state": {"method": "r²SCAN", "program": "dft", "energy_above_hull_meV_per_atom": 25, "magnetic_order": "ferromagnetic"}, "notes_on_the_results": {"notes": ["The zone's boundary is listed only where a wave doubles the cell. The softest mode there has 46% of its kinetic energy on Se, 39% on Au and 15% on Cr, and moves the atoms mostly across the wavevector.", "The spectrum has no gap wider than 6 cm⁻¹.", "The forces are those of its calculated ferromagnetic order at 0 K."]}, "run_times": {"this_property": ["r²SCAN single point (14 atoms, 128 k-points, spin-polarised): 29 s on 4 vCPUs (AMD EPYC).", "r²SCAN single point, 14 runs (spin-polarised): from 38 s (14 atoms, 128 k-points) to 2.1 min (28 atoms, 64 k-points) on 16 vCPUs (AMD EPYC), summing to 20 min.", "phonopy, phonon spectrum and thermal properties from given force constants (14 atoms): 2 s on 4 vCPUs (AMD EPYC).", "phonopy, phonon density of states from given force constants (14 atoms): 2 s on 4 vCPUs (AMD EPYC).", "phonopy, phonon dispersion from given force constants (14 atoms): 1 s on 4 vCPUs (AMD EPYC).", "Together these used 5.4 vCPU-hours."]}}